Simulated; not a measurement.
{"formula": "RhNbO4", "space_group": "I4_1md", "property": "relaxed structure and formation energy", "method": {"name": "r²SCAN", "program": "dft", "known_error": "On oxides and halides in our tests, it missed measured formation enthalpies by 0.07 eV per atom and volumes by 1% on average. Its competing phases and elements may have used any of our builds. Put on one zero, their energies agreed within 0.13 meV per atom in nine of ten, but about one magnetic run in fifty ended in another state."}, "notes": ["A learned potential took the relaxation's first steps, and DFT finished it. No distortion of lower symmetry was looked for, except any that an order of spins or orbitals brings, so the crystal may be unstable against one.", "The hull is built from a list of measured and predicted phases of these elements, in the same method. Most of those were relaxed by a learned potential and then loosely by DFT, which in a few left the potential's cell as it was.", "In our tests the cohesive energies of 22 transition metals missed by 0.4 eV per atom on average, and a compound carries its elements' errors in proportion.", "A label such as O1 counts that element's sites, in the structure's order.", "The formation energy is relative to fcc Rh, bcc Nb and O₂ molecules.", "The relaxed crystal is itself among the listed phases, one from the Materials Project.", "In our tests on compounds of Rh, Ir, Pd, Pt or Au with oxygen or a halogen, the gap in r²SCAN was typically 30 to 50% narrower than HSE06's, which may itself be too wide."], "structure": {"cell": {"a": 6.702, "c": 5.99}, "sites": [["Rh", "4a", 0, 0, 0], ["Nb", "4a", 0, 0, 0.4831], ["O", "8b", 0, 0.1955, 0.7423], ["O", "8b", 0, 0.2043, 0.2599]], "relaxed_in": "r²SCAN", "before_relaxation": {"source": "a calculated one from the Materials Project", "space_group": "I4_1md", "cell": {"a": 6.729, "c": 6.033}, "sites": [["Rh", "4a", 0, 0, 0], ["Nb", "4a", 0, 0, 0.4827], ["O", "8b", 0, 0.1947, 0.7452], ["O", "8b", 0, 0.2053, 0.2582]]}}, "values": {"formation_energy_eV_per_atom": -2.07, "energy_above_hull_meV_per_atom": 12, "cohesive_energy_eV_per_atom": 5.94, "band_gap_eV": 1.23, "gap_is_direct": false, "least_direct_gap_eV": 1.24, "density_g_per_cm3": 6.41, "volume_Å3_per_atom": 11.21, "magnetic_order": "none", "dimensions_of_bonding": 3, "is_polar": true, "nearest_neighbours_Å": {"Nb–O": 1.91, "Rh–O": 1.98}, "neighbours": {"Rh": "6 O (2 at 1.98, 2 at 2.02 and 2 at 2.07 Å) [RhO₆ octahedron, angles 81 to 98°]", "Nb": "6 O (2 at 1.91, 2 at 2.03 and 2 at 2.04 Å) [NbO₆ octahedron, angles 80 to 94°]", "O1": "1 Rh at 2.02 Å and 2 Nb at 2.03 and 2.04 Å", "O2": "1 Nb at 1.91 Å and 2 Rh at 1.98 and 2.07 Å"}, "shortest_distances_of_other_pairs_Å": {"Rh–Nb": 2.89, "Rh–Rh": 3.67, "Nb–Nb": 3.67}, "lowest_mixture_of_other_formulas": [{"formula": "Nb2O5", "space_group": "C2/c", "share_of_atoms": 0.583, "formation_energy_eV_per_atom": -2.889, "structure_is_from": "the Materials Project"}, {"formula": "Rh2O3", "space_group": "Pbcn", "share_of_atoms": 0.417, "formation_energy_eV_per_atom": -0.894, "structure_is_from": "the Materials Project"}], "energy_above_that_mixture_meV_per_atom": -12}, "notes_on_the_results": {"notes": ["Through its 6 O, Rh shares edges with 2 Nb, and corners with 4 Rh (Rh–O–Rh 130°) and 4 Nb. Through its 6 O, Nb shares edges with 2 Rh, and corners with 4 Rh and 4 Nb (Nb–O–Nb 129°).", "The crystal lies 12 meV per atom above another structure of this formula, one from our own calculations in space group P-42_1m. That structure has a formation energy of −2.082 eV per atom and 11.2 Å³ per atom, and is listed with 12 atoms in its primitive cell. On its own mesh of k-points, that structure's gap is 1.5 eV in r²SCAN.", "No moments survive from a start with parallel spins.", "The band gap is indirect, from a point near k = (0, 0, 0.67) to a point near k = (0, 0, 0.74). At their nearest, the two edges' k-points lie 0.08 Å⁻¹ apart. The least direct gap lies at a point near k = (0, 0, 0.71). Here k is in the reciprocal axes of the conventional cell."]}, "run_times": {"relaxation_and_ground_state": ["The learned potential PET-MAD, first guess at the structure, which DFT may not use (12 atoms): 12 s on 4 vCPUs (Intel Xeon).", "r²SCAN single point, 2 runs (12 atoms): 9 s (7×7×7 k-mesh) and 11 s (4×4×4 k-mesh, spin-polarised) on 4 vCPUs (AMD EPYC).", "r²SCAN relaxation (12 atoms, 4×4×4 k-mesh, 6 steps): 14 s on 4 vCPUs (Intel Xeon Platinum 8488C).", "r²SCAN single point with band energies, 3 runs (12 atoms, 4×4×4 k-mesh): from 7 s (bands at 13 k-points) to 11 s (bands at 52 k-points) on 4 vCPUs (Intel Xeon), summing to 28 s.", "Together these used 4.9 vCPU-minutes."]}}